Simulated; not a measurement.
{"formula": "Mn2RhPd9", "space_group": "P4/mmm", "property": "Bader charges", "method": {"name": "r²SCAN, with Bader's analysis of the density", "program": "our DFT code", "known_error": "In our tests on over 100 crystals, our DFT code's and VASP's mean charges of an element differed by 0.01 e in the median, and by about 0.3 e at most, in perchlorates, where our DFT code's match a calculation with all the electrons."}, "notes": ["Sites are numbered by element in the order of the structure's list, and are given only where an element's atoms differ by 0.05 e or more.", "A Bader charge is not an oxidation state: in a salt it's usually smaller, and in an alloy it also counts how the atoms share the space.", "Our own script averages the atoms' charges, and gives any maximum of the density on a bond between two like atoms of a non-metal or metalloid to those atoms.", "Electrons between the atoms, as in an electride, count as an atom's unless the density has a maximum there.", "The remaining notes are on the crystal's structure and ground state.", "r²SCAN can give a metal moments that are too large, or that the real one lacks, and can choose the wrong order."], "caution": "The crystal's structure or ground state is in some doubt; see the notes after the results.", "values": {"mean_charges_e": {"Mn": 0.96, "Rh": 0.13, "Pd": -0.23}, "charges_of_unlike_sites_e": {"Pd1": -0.05, "Pd2": -0.32, "Pd3": -0.32, "Pd4": -0.18}, "mean_basin_volumes_Å3": {"Mn": 10.8, "Rh": 14.9, "Pd": 15.7}}, "structure": {"cell": {"a": 3.889, "c": 11.761}, "sites": [["Mn", "2g", 0, 0, 0.3354], ["Rh", "1a", 0, 0, 0], ["Pd", "1c", 0.5, 0.5, 0], ["Pd", "2e", 0, 0.5, 0.5], ["Pd", "2h", 0.5, 0.5, 0.3329], ["Pd", "4i", 0, 0.5, 0.1662]], "relaxed_in": "r²SCAN", "starting_structure": "a calculated one from the Alexandria database"}, "ground_state": {"method": "r²SCAN", "program": "our DFT code", "energy_above_hull_meV_per_atom": 38, "magnetic_order": "ferromagnetic"}, "notes_on_the_results": {"notes": ["The remaining notes are on the crystal's structure and ground state.", "The ground state leaves out spin–orbit coupling, which is strong on Rh, and can change or remove the moments, and with them the order and any gap."]}, "run_times": {"this_property": ["Our DFT code, r²SCAN single point with Bader charges (12 atoms, 486 k-points, spin-polarised): 37 s on 16 vCPUs (AMD EPYC)."]}}